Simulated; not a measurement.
{"formula": "C14H22CoN4O10", "space_group": "P-1", "property": "refractive index and optical absorption", "method": {"name": "r²SCAN+rVV10 by independent particles, moved to HSE06's gap, without excitons, local fields, phonons or spin–orbit coupling", "program": "dft", "known_error": "We have no test on magnets, and in our tests on 54 other crystals with direct gaps over 1.2 eV, it missed the refractive index measured below the gap by 3% on average."}, "notes": ["The nitrate ion also absorbs light near 4.1 eV, by an excitation within the ion, which a band gap leaves out (in water at 303 nm: Holliman et al., 2017, Sci. Rep. 7, 11105).", "The onsets share the error of HSE06's gap. In our tests on 44 magnetic insulators of 3d metals, HSE06 missed the measured gap, mostly an edge of absorption, by 0.7 eV on average, and was usually too wide.", "The remaining notes are on the crystal's structure and ground state.", "Without a U, the gap in r²SCAN+rVV10 of a compound with moments on an open d shell can be several times too narrow.", "r²SCAN+rVV10 can choose the wrong magnetic order, or give one to a crystal that really has none."], "caution": "Some of these results are doubtful; see the notes after them.", "structure": {"cell": {"a": 7.536, "b": 8.109, "c": 8.796, "alpha": 96.84, "beta": 114.31, "gamma": 108.85}, "sites": [["N", "2i", 0.1401, 0.0103, 0.2671], ["N", "2i", 0.3236, 0.5955, 0.8999], ["H", "2i", 0.0369, 0.7357, 0.7221], ["H", "2i", 0.1508, 0.7634, 0.1987], ["H", "2i", 0.1899, 0.4077, 0.4753], ["H", "2i", 0.2009, 0.3455, 0.0111], ["H", "2i", 0.2245, 0.5261, 0.2464], ["H", "2i", 0.2846, 0.7309, 0.4991], ["H", "2i", 0.303, 0.8911, 0.0062], ["H", "2i", 0.2962, 0.2539, 0.6708], ["H", "2i", 0.3552, 0.9827, 0.7403], ["H", "2i", 0.4047, 0.1074, 0.0693], ["H", "2i", 0.4124, 0.4279, 0.3177], ["Co", "1a", 0, 0, 0], ["C", "2i", 0.1358, 0.3072, 0.3536], ["C", "2i", 0.1818, 0.8676, 0.307], ["C", "2i", 0.1821, 0.1475, 0.3974], ["C", "2i", 0.2417, 0.3982, 0.2539], ["C", "2i", 0.2577, 0.8506, 0.4741], ["C", "2i", 0.2648, 0.1419, 0.5693], ["C", "2i", 0.2994, 0.9907, 0.6079], ["O", "2i", 0.1414, 0.2817, 0.0799], ["O", "2i", 0.2745, 0.9992, 0.9877], ["O", "2i", 0.2735, 0.4276, 0.8709], ["O", "2i", 0.3138, 0.6808, 0.0227], ["O", "2i", 0.3821, 0.6766, 0.8049]], "relaxed_in": "r²SCAN+rVV10", "starting_structure": "a measured one from the Crystallography Open Database"}, "values": {"refractive_index_at_long_wavelengths": 1.63, "electronic_permittivity": 2.64, "refractive_index_at_589_nm": 1.64, "refractive_index_at_589_nm_by_polarisation": {"at 24° from a": 1.49, "at 13° from c": 1.71, "at 13° from b": 1.72}, "birefringence_at_long_wavelengths": 0.22, "birefringence_at_589_nm": 0.233, "abbe_number": 50, "onset_of_direct_absorption_at_1_per_μm_eV": 5.11, "onset_above_band_gap_eV": 0.69, "onset_of_direct_absorption_at_10_per_μm_eV": 6.75, "direct_absorption_at_589_nm_per_μm": 0, "efficiency_of_an_ideal_solar_cell_0.5_μm_thick_by_direct_absorption_percent": 0.0}, "ground_state": {"method": "r²SCAN+rVV10", "program": "dft", "energy_above_hull_meV_per_atom": 321, "magnetic_order": "ferromagnetic", "kind_of_order_is_decided_in_this_method": false}, "notes_on_the_results": {"notes": ["Every transition is moved up by 2.67 eV, which makes the least direct gap 4.46 eV, as in HSE06. The band gap in HSE06 is 4.43 eV, and without a phonon or the flip of a spin nothing is absorbed between the two.", "The transition across r²SCAN+rVV10's least direct gap, at Γ, is forbidden or nearly so: its Kane energy 2|p|²/m is under 0.01 eV. The first transition at that point whose mean Kane energy is 1 eV or more lies 2.74 eV higher.", "Direct absorption that is under 1 per μm, but can still matter in a thick piece, begins at the least direct gap of 4.46 eV.", "Some polarisation reaches 1 per μm at 5.10 eV, and each has done so by 6.08 eV. But they don't all reach it at once until 6.74 eV.", "Up to 11 eV, the mean ε₂, smoothed by 0.1 eV, has peaks of 0.34 at 5.5 eV, 2.1 at 7.2 eV, 5.3 at 8.4 eV and 2.3 at 9.0 eV.", "The shift exceeds the gap that it corrects, so the strength of the absorption near the edge is uncertain. Where that absorption is strong, the index is uncertain too, even at long wavelengths. In a magnet one shift for all transitions is crude, and those within an ion's own shell, which colour many such crystals, are missing.", "The remaining notes are on the crystal's structure and ground state.", "Its volume ends 5% smaller than in the measured structure from which it began. The calculation leaves out thermal and zero-point expansion.", "The magnetic order is undecided, since the lowest states are too close to rank with confidence. The spins lie 7.5 Å or more apart and hardly couple, so they would be paramagnetic at all but the lowest temperatures."]}, "run_times": {"this_property": ["HSE06 single point with band energies (51 atoms, 3×3×3 k-mesh, bands at 7 k-points, spin-polarised): 71 s on 32 vCPUs (Intel Xeon).", "r²SCAN+rVV10 single point with independent-particle optics (51 atoms, 96 k-points, 208 bands, k·p interpolation between the k-points, spin-polarised): 2.2 min on 16 vCPUs (AMD EPYC).", "r²SCAN+rVV10 single point with independent-particle optics (51 atoms, 96 k-points, 1 k-point for the optics, 70 empty bands, spin-polarised): 4.2 min on 16 vCPUs (Intel Xeon).", "Together these used 2.3 vCPU-hours."]}}